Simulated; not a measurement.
{"series": "the core lines of amorphous HfO₂ on amorphous Al₂O₃ and of stacks made from the same glass, by the share of Zr among Hf and Zr", "what_changes": "the share of Zr among Hf and Zr, and with it the glass's own bonds and built-in field, as it rearranged when its cations were replaced. So a change between members is partly an accident of this small cell, and needn't have the sign of the mean over a film", "about": "These values are gathered from the members' own records, and the series may have further members that aren't given here. A pair of members is compared in the methods that have both. The methods disagree on it if two put it in opposite orders, each by more than any stated margin, and it's otherwise too close to tell if one is within that margin. Signs are counted likewise. A percentage is null where the mean size is within the margin. Agreement between methods doesn't show that they're right.", "quantities": [{"quantity": "the mean O 1s binding energy from the valence edge of the first layer, in eV, in layer 1", "methods_and_checks": [{"for": ["0% (amorphous HfO₂, in a stack of amorphous HfO₂ on amorphous Al₂O₃)"], "about": "XPS binding energies by ΔSCF in VASP 6.6.1, with plane waves to 420 eV and PAW potentials, in the screened hybrid HSE06, the meta-GGA r²SCAN and the GGA PBEsol, each self-consistent. A binding energy is the total energy with one core electron taken from one atom, less the ground state's, with the atoms held. The valence electrons relax about the hole. The hole is spherical and has no spin, and the other core electrons are frozen, so there are no multiplets, spin–orbit splittings, satellites or widths. The structures were relaxed beforehand in our DFT code's HSE06. The runs have the one k-point (¼, ¼, ¼). The electron leaves the cell, and the hole's periodic images are removed by this study's own solution of Komsa and Pasquarello's model, with the layers' calculated optical permittivities. That leaves a lone hole at its nearest interface, with the thick layer on each side going on for ever, and with any layer of under 8.5 Å between them as it is. No layer has free carriers. Each binding energy is calculated as a difference from the same line in a gas, and put on an absolute scale by the measured O 1s at 539.9 eV in H₂O (as given in Huang, J. Chem. Theory Comput., 20, 7990, 2024). A shift uses no measured value. The valence edge of amorphous HfO₂ is its bulk's, at the layer's middle in the clean stack, in each functional's own bands, and a crystal's includes spin–orbit coupling. Its distance from this cell's last filled level is our DFT code's, with r²SCAN's for PBEsol. A measurement from the Fermi level is higher by that level's height over the edge. Against measurements, this study's HSE06 values (r²SCAN's at metals) were off on average by 0.32 eV (28.4%) in 55 shifts of atoms at interfaces or defects (with the right sign in 50 of the 51 of 0.3 eV or more), 0.33 eV (12.1%) in 16 shifts between layers (with the right sign in 16 of the 16 of 0.3 eV or more) and 0.42 eV (42% of a typical shift of 1 eV) in 38 lines counted from another element's or from a metal's Fermi level. Our marks are 25% with nine right signs in ten for each of the first two groups, and 0.5 eV for the third. By those, the first misses. Without GeO₂'s values, whose miss led us to change Ge's PAW file, the first group was 0.29 eV (26.6%) off, and the first misses. 49 more measured values have no calculated one. A measured peak's assignment to a bonding is itself often inferred, and some were measured on another shell, as Ga's and Ge's 3d. Of the shifts in the first two groups, O's 12 were 0.50 eV (32.1%) off. As a test of the frozen core, HSE06's shifts between gas molecules were set against all-electron ΔSCF in PySCF: O 1s was, on average over 15 shifts, 0.02 eV (1%) off. Each value is a layer's mean, in one small model, and atoms of one bonding differ by a few tenths of an eV in a glass. The core is frozen but for the hole."}, {"for": ["100% (amorphous ZrO₂, in a stack of amorphous ZrO₂ on amorphous Al₂O₃)"], "about": "XPS binding energies by ΔSCF in VASP 6.6.1, with plane waves to 420 eV and PAW potentials, in the screened hybrid HSE06, the meta-GGA r²SCAN and the GGA PBEsol, each self-consistent. A binding energy is the total energy with one core electron taken from one atom, less the ground state's, with the atoms held. The valence electrons relax about the hole. The hole is spherical and has no spin, and the other core electrons are frozen, so there are no multiplets, spin–orbit splittings, satellites or widths. The structures were relaxed beforehand in our DFT code's HSE06. The runs have the one k-point (¼, ¼, ¼). The electron leaves the cell, and the hole's periodic images are removed by this study's own solution of Komsa and Pasquarello's model, with the layers' calculated optical permittivities. That leaves a lone hole at its nearest interface, with the thick layer on each side going on for ever, and with any layer of under 8.5 Å between them as it is. No layer has free carriers. Each binding energy is calculated as a difference from the same line in a gas, and put on an absolute scale by the measured O 1s at 539.9 eV in H₂O (as given in Huang, J. Chem. Theory Comput., 20, 7990, 2024). A shift uses no measured value. The valence edge of amorphous ZrO₂ is its bulk's, at the layer's middle in the clean stack, in each functional's own bands, and a crystal's includes spin–orbit coupling. Its distance from this cell's last filled level is our DFT code's, with r²SCAN's for PBEsol. A measurement from the Fermi level is higher by that level's height over the edge. Against measurements, this study's HSE06 values (r²SCAN's at metals) were off on average by 0.32 eV (28.4%) in 55 shifts of atoms at interfaces or defects (with the right sign in 50 of the 51 of 0.3 eV or more), 0.33 eV (12.1%) in 16 shifts between layers (with the right sign in 16 of the 16 of 0.3 eV or more) and 0.42 eV (42% of a typical shift of 1 eV) in 38 lines counted from another element's or from a metal's Fermi level. Our marks are 25% with nine right signs in ten for each of the first two groups, and 0.5 eV for the third. By those, the first misses. Without GeO₂'s values, whose miss led us to change Ge's PAW file, the first group was 0.29 eV (26.6%) off, and the first misses. 49 more measured values have no calculated one. A measured peak's assignment to a bonding is itself often inferred, and some were measured on another shell, as Ga's and Ge's 3d. Of the shifts in the first two groups, O's 12 were 0.50 eV (32.1%) off. As a test of the frozen core, HSE06's shifts between gas molecules were set against all-electron ΔSCF in PySCF: O 1s was, on average over 15 shifts, 0.02 eV (1%) off. Each value is a layer's mean, in one small model, and atoms of one bonding differ by a few tenths of an eV in a glass. The core is frozen but for the hole."}], "members": [{"member": "0% (amorphous HfO₂, in a stack of amorphous HfO₂ on amorphous Al₂O₃)", "note": "In our DFT code's HSE06 its barrier for electrons from amorphous HfO₂ into amorphous Al₂O₃, as a mean over its interfaces, is 0.35 eV (126%) under the difference of their measured barriers on Si, and has the opposite sign, so which side's band edge is the higher is probably wrong here.", "HSE06": 527.45, "r²SCAN": 528.19, "PBEsol": 528.61}, {"member": "100% (amorphous ZrO₂, in a stack of amorphous ZrO₂ on amorphous Al₂O₃)", "HSE06": 527.23, "r²SCAN": 527.95, "PBEsol": 528.38}], "agreement": {"margin": 0.1, "all methods": {"on_each_member's_sign": {"agree": 2, "disagree": 0}, "on_each_pair's_order": {"agree": 1, "disagree": 0}}, "r²SCAN against HSE06": {"on_each_member's_sign": {"agree": 2, "disagree": 0}, "on_each_pair's_order": {"agree": 1, "disagree": 0}, "mean_difference": 0.73, "mean_absolute_difference_as_percent_of_the_mean_size": 0.1, "mean_absolute_difference_in_changes_between_members_as_percent_of_their_mean_size": 9.1}, "PBEsol against HSE06": {"on_each_member's_sign": {"agree": 2, "disagree": 0}, "on_each_pair's_order": {"agree": 1, "disagree": 0}, "mean_difference": 1.15, "mean_absolute_difference_as_percent_of_the_mean_size": 0.2, "mean_absolute_difference_in_changes_between_members_as_percent_of_their_mean_size": 4.5}}}]}